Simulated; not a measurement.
{"formula": "C19H16BrOP", "space_group": "P2_1", "property": "band gap", "method": {"name": "HSE06, without phonons or spin–orbit coupling, but for the values that name the coupling", "program": "dft", "known_error": "In our tests on crystals of molecules or rare-gas atoms, HSE06's gap was 2 to 4.6 eV narrower than our G₀W₀'s and 3.8 narrower than one measured band gap, though 0.3 above one edge of absorption."}, "notes": ["Coordinates of k are in the reciprocal axes of the conventional cell."], "values": {"band_gap_eV": 4.15, "gap_type": "direct", "valence_top_at": "zone-boundary point k = (0.5, 0, 0)", "conduction_bottom_at": "zone-boundary point k = (0.5, 0, 0)", "least_direct_gap_eV": 4.15, "band_gap_with_spin_orbit_eV": 4.15}, "structure": {"cell": {"a": 7.602, "b": 7.854, "c": 13.688, "beta": 93.72}, "sites": [["C", "2a", 0.0078, 0, 0.3331], ["C", "2a", 0.033, 0.7601, 0.5799], ["C", "2a", 0.0829, 0.5927, 0.5999], ["C", "2a", 0.1043, 0.3328, 0.3723], ["C", "2a", 0.1195, 0.3106, 0.9816], ["C", "2a", 0.1484, 0.0679, 0.2849], ["C", "2a", 0.1931, 0.2375, 0.3056], ["C", "2a", 0.2787, 0.6908, 0.8615], ["C", "2a", 0.342, 0.8099, 0.9302], ["C", "2a", 0.3622, 0.2081, 0.0837], ["C", "2a", 0.3916, 0.7955, 0.2761], ["C", "2a", 0.3968, 0.5817, 0.819], ["C", "2a", 0.4255, 0.0521, 0.6085], ["C", "2a", 0.4231, 0.0882, 0.1546], ["C", "2a", 0.4234, 0.8208, 0.3768], ["C", "2a", 0.4523, 0.0273, 0.7089], ["C", "2a", 0.4549, 0.6476, 0.2338], ["C", "2a", 0.487, 0.1991, 0.5655], ["C", "2a", 0.4787, 0.3195, 0.0421], ["H", "2a", 0.018, 0.7756, 0.0326], ["H", "2a", 0.1004, 0.8324, 0.5263], ["H", "2a", 0.1438, 0.4635, 0.3868], ["H", "2a", 0.1291, 0.4457, 0.0007], ["H", "2a", 0.139, 0.6838, 0.8401], ["H", "2a", 0.1907, 0.5342, 0.5642], ["H", "2a", 0.1904, 0.2871, 0.9159], ["H", "2a", 0.2528, 0.8977, 0.9629], ["H", "2a", 0.3008, 0.2951, 0.2695], ["H", "2a", 0.354, 0.9573, 0.5644], ["H", "2a", 0.3481, 0.4888, 0.7653], ["H", "2a", 0.3765, 0.9364, 0.4097], ["H", "2a", 0.4018, 0.914, 0.7426], ["H", "2a", 0.4305, 0.626, 0.1557], ["H", "2a", 0.4314, 0.4132, 0.9887], ["H", "2a", 0.4626, 0.2204, 0.4874], ["P", "2a", 0.2595, 0.939, 0.1959], ["O", "2a", 0.1862, 0.2063, 0.0609], ["Br", "2a", 0.0647, 0.2709, 0.6913]], "relaxed_in": "r²SCAN+rVV10", "starting_structure": "a measured one from the Crystallography Open Database"}, "ground_state": {"method": "r²SCAN+rVV10", "program": "dft", "energy_above_hull_meV_per_atom": 224, "band_gap_eV": 3.38, "magnetic_order": "none"}, "notes_on_the_results": {"notes": ["Spin–orbit coupling doesn't change the gap in r²SCAN on this structure, and so is taken not to change HSE06's."]}, "run_times": {"this_property": ["HSE06 single point with band energies (76 atoms, 8 k-points, bands at 5 k-points): 63 s on 32 vCPUs (Intel Xeon).", "r²SCAN single point, 2 runs (76 atoms): 15 s (12 k-points) and 29 s (48 k-points) on 16 vCPUs (Intel Xeon).", "r²SCAN single point with band energies, 2 runs (76 atoms, 12 k-points): 49 s (bands at 28 k-points) and 52 s (bands at 42 k-points) on 16 vCPUs (Intel Xeon).", "r²SCAN+SOC single point with band energies (76 atoms, 12 k-points, with a search for the band edges over many further k-points): 5.7 min on 16 vCPUs (Intel Xeon).", "Together these used 2.7 vCPU-hours.", "Of these, the runs added for a study of the band edges with spin–orbit coupling (methods run: r²SCAN, r²SCAN+SOC) used 2.2 vCPU-hours.", "A calculation may also rest on runs that weren't added for it."]}}